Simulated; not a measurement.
{"formula": "C10H14N2O4", "space_group": "P-1", "property": "refractive index and optical absorption", "method": {"name": "r²SCAN+rVV10 by independent particles, moved to HSE06's gap, without excitons, local fields, phonons or spin–orbit coupling", "program": "dft", "known_error": "In our tests on three crystals of molecules or rare-gas atoms the refractive index was 6 to 9% too high, partly because their relaxed cells are denser than the measured ones."}, "notes": ["Local fields, which are strong in a molecule or a molecular ion, would lower the index most along its bonds, and can halve the birefringence, though they hardly changed a carbonate's.", "The onsets rest on HSE06's gap, which is too narrow in such crystals, and leave out excitons, which lower a real edge and so take back much of that error, or reverse it. In our two tests, that gap lay 0.3 and 0.4 eV above the measured edge of absorption.", "Coordinates of k are in the reciprocal axes of the conventional cell."], "caution": "The crystal's structure or ground state is in some doubt; see the notes after the results.", "values": {"refractive_index_at_long_wavelengths": 1.89, "electronic_permittivity": 3.58, "refractive_index_at_589_nm": 2.13, "refractive_index_at_589_nm_by_polarisation": {"at 40° from a": 1.64, "nearly perpendicular to the ab plane": 1.78, "at 33° from b": 2.77}, "birefringence_at_long_wavelengths": 0.709, "birefringence_at_589_nm": 1.129, "abbe_number": null, "onset_of_direct_absorption_at_1_per_μm_eV": 2.3, "onset_above_band_gap_eV": 0.2, "onset_of_direct_absorption_at_10_per_μm_eV": 2.8, "direct_absorption_at_589_nm_per_μm": 0, "efficiency_of_an_ideal_solar_cell_0.5_μm_thick_by_direct_absorption_percent": 15.0}, "structure": {"cell": {"a": 5.109, "b": 9.676, "c": 10.401, "alpha": 74.38, "beta": 75.9, "gamma": 83.26}, "sites": [["C", "2i", 0.0274, 0.2776, 0.4164], ["C", "2i", 0.0835, 0.8121, 0.2874], ["C", "2i", 0.0919, 0.2965, 0.6412], ["C", "2i", 0.1489, 0.8318, 0.5153], ["C", "2i", 0.1541, 0.3441, 0.4866], ["C", "2i", 0.1828, 0.3451, 0.8457], ["C", "2i", 0.205, 0.8767, 0.3606], ["C", "2i", 0.3013, 0.4631, 0.8807], ["C", "2i", 0.4066, 0.816, 0.8715], ["C", "2i", 0.4548, 0.0448, 0.1591], ["H", "2i", 0.0328, 0.6572, 0.1074], ["H", "2i", 0.0681, 0.3116, 0.3057], ["H", "2i", 0.1248, 0.8453, 0.1769], ["H", "2i", 0.1645, 0.86, 0.7465], ["H", "2i", 0.2092, 0.5681, 0.8364], ["H", "2i", 0.249, 0.4467, 0.9918], ["H", "2i", 0.2799, 0.2411, 0.8874], ["H", "2i", 0.2729, 0.0662, 0.1175], ["H", "2i", 0.3444, 0.4416, 0.6319], ["H", "2i", 0.3643, 0.5029, 0.2605], ["H", "2i", 0.3893, 0.7626, 0.9799], ["H", "2i", 0.4528, 0.0148, 0.3722], ["H", "2i", 0.4069, 0.0306, 0.8904], ["H", "2i", 0.4676, 0.2564, 0.1866], ["O", "2i", 0.1426, 0.8374, 0.8467], ["O", "2i", 0.2639, 0.8981, 0.5727], ["O", "2i", 0.3154, 0.4427, 0.4314], ["O", "2i", 0.4133, 0.5382, 0.16], ["N", "2i", 0.2165, 0.3673, 0.6987], ["N", "2i", 0.3754, 0.9802, 0.3052]], "relaxed_in": "r²SCAN+rVV10", "starting_structure": "a measured one from the Crystallography Open Database"}, "ground_state": {"method": "r²SCAN+rVV10", "program": "dft", "energy_above_hull_meV_per_atom": 196, "magnetic_order": "none"}, "notes_on_the_results": {"notes": ["Every transition is moved up by 0.67 eV, which makes the least direct gap 2.18 eV, as in HSE06. The band gap in HSE06 is 2.10 eV, and without phonons nothing is absorbed between the two.", "The transition across r²SCAN+rVV10's least direct gap, at the zone-boundary point k = (0.5, 0, 0), is forbidden or nearly so: its Kane energy 2|p|²/m is under 0.01 eV. The first transition at that point whose mean Kane energy is 1 eV or more lies 0.66 eV higher.", "Some polarisation reaches 1 per μm at 2.28 eV, and at 3.28 eV all of them do, a spread of 0.99 eV. The first polarisation lies at 14° from b and the last nearly perpendicular to the ab plane, 86° apart.", "Up to 9 eV, the mean ε₂, smoothed by 0.1 eV, has peaks of 5.2 at 2.9 eV and 3.5 at 5.9 eV.", "The mean index rises by 0.2710 from 656 to 486 nm, for an Abbe number of 4.2, which doesn't count, since the crystal absorbs at or near those wavelengths.", "Sunlight (AM1.5G) offers 12.5 mA/cm² above the band gap of 2.10 eV, of which a film 500 nm thick on a mirror, with no reflection at its front, absorbs 9.1 by direct transitions. With only the radiative loss of a perfect absorber with that gap, a film's efficiency would be 15.0%.", "The remaining notes are on the crystal's structure and ground state.", "Its volume ends 6% smaller than in the measured structure from which it began. The calculation leaves out thermal and zero-point expansion.", "Another structure of this formula, in space group P2_1/c, made of separate C₅H₇O₂N molecules, lies 63 meV per atom below the crystal.", "In our tests on crystals of molecules, so narrow a gap in r²SCAN+rVV10 was typically 25 to 40% narrower than HSE06's, which may itself be too narrow."]}, "run_times": {"this_property": ["HSE06 single point with band energies (60 atoms, 36 k-points, bands at 6 k-points): 50 s on 32 vCPUs (Intel Xeon).", "r²SCAN+rVV10 single point with independent-particle optics (60 atoms, 48 k-points, 216 bands, k·p interpolation between the k-points): 1.7 min on 16 vCPUs (Intel Xeon).", "r²SCAN+rVV10 single point with independent-particle optics (60 atoms, 48 k-points, 1 k-point for the optics, 75 empty bands): 35 s on 16 vCPUs (Intel Xeon).", "Together these used 63 vCPU-minutes."]}}